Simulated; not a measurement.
{"formula": "CaVOS2", "space_group": "C2/m", "property": "relaxed structure and formation energy", "method": {"name": "r²SCAN", "program": "dft", "known_error": "On magnetic metals in our tests, it missed measured formation enthalpies by 0.08 eV per atom and volumes by 2% on average. Its competing phases and elements may have used any of our builds. Put on one zero, their energies agreed within 0.13 meV per atom in nine of ten, but about one magnetic run in fifty ended in another state."}, "notes": ["A learned potential took the relaxation's first steps, and DFT finished it. No distortion of lower symmetry was looked for, except any that an order of spins or orbitals brings, so the crystal may be unstable against one.", "The hull is built from a list of measured and predicted phases of these elements, in the same method. Most of those were relaxed by a learned potential and then loosely by DFT, which in a few left the potential's cell as it was.", "In our tests the cohesive energies of 22 transition metals missed by 0.4 eV per atom on average, and a compound carries its elements' errors in proportion.", "The states at the Fermi level are averaged over about 0.1 eV.", "A label such as V1 counts that element's sites, in the structure's order.", "Our list of phases has no other structure of this formula, so none was compared.", "Without a U, r²SCAN can turn an insulating sulfide or selenide with moments into a metal, as r²SCAN did GaV₄S₈ in our tests, though most such metals had no gap in HSE06 either.", "r²SCAN can give a metal moments that are too large, or that the real one lacks, and can choose the wrong order."], "values": {"formation_energy_eV_per_atom": -2.022, "energy_above_hull_meV_per_atom": 77, "cohesive_energy_eV_per_atom": 5.12, "band_gap_eV": 0.0, "states_at_fermi_level_per_eV_per_atom": 0.13, "unenhanced_sommerfeld_coefficient_mJ_per_K2_per_mol_of_atoms": 0.31, "density_g_per_cm3": 3.52, "volume_Å3_per_atom": 16.17, "magnetic_order": "ferrimagnetic", "kind_of_order_is_decided_in_this_method": false, "net_moment_μB_per_formula_unit": 0.52, "dimensions_of_bonding": 3, "is_polar": false, "nearest_neighbours_Å": {"V–O": 1.79, "Ca–O": 2.31, "V–S": 2.37}, "neighbours": {"Ca": "3 O (2 at 2.31 and 1 at 2.40 Å) and 6 S at 2.97 to 3.25 Å", "V1": "6 S (4 at 2.37 and 2 at 2.46 Å) [VS₆ octahedron, angles 85 to 95°]", "V2": "2 O at 1.79 Å (180° apart) and 4 S at 2.49 Å [VO₂S₄ octahedron]", "O": "1 V at 1.79 Å and 3 Ca (2 at 2.31 and 1 at 2.40 Å)", "S1": "3 V (1 at 2.46 and 2 at 2.49 Å) and 3 Ca (2 at 2.99 and 1 at 3.25 Å)", "S2": "2 V at 2.37 Å (95° apart) and 3 Ca (2 at 2.97 and 1 at 3.15 Å)"}, "shortest_distances_of_other_pairs_Å": {"Ca–V": 3.36, "Ca–Ca": 3.51, "V–V": 3.51}, "lowest_mixture_of_other_formulas": [{"formula": "V5S8", "space_group": "C2/m", "share_of_atoms": 0.341, "formation_energy_eV_per_atom": -1.2, "structure_is_from": "the Materials Project"}, {"formula": "Ca2V2O7", "space_group": "P-1", "share_of_atoms": 0.314, "formation_energy_eV_per_atom": -3.016, "structure_is_from": "the Materials Project"}, {"formula": "CaS", "space_group": "Fm-3m", "share_of_atoms": 0.286, "formation_energy_eV_per_atom": -2.461, "structure_is_from": "the Materials Project"}, {"formula": "VS4", "space_group": "C2/c", "share_of_atoms": 0.059, "formation_energy_eV_per_atom": -0.657, "structure_is_from": "the Materials Project"}], "energy_above_that_mixture_meV_per_atom": 77}, "structure": {"cell": {"a": 11.336, "b": 3.508, "c": 8.131, "beta": 90.75}, "sites": [["Ca", "4i", 0.2373, 0, 0.3032], ["V", "2a", 0, 0, 0], ["V", "2d", 0, 0.5, 0.5], ["O", "4i", 0.3479, 0, 0.5569], ["S", "4i", 0.0494, 0, 0.7068], ["S", "4i", 0.3615, 0, 0.9594]], "relaxed_in": "r²SCAN", "before_relaxation": {"source": "a calculated one, made by putting other elements into a structure from the Materials Project or the Crystallography Open Database and relaxing it with the learned potential PET-OMat", "space_group": "C2/m", "cell": {"a": 11.498, "b": 3.55, "c": 8.101, "beta": 90.44}, "sites": [["Ca", "4i", 0.2367, 0, 0.3018], ["V", "2a", 0, 0, 0], ["V", "2d", 0, 0.5, 0.5], ["O", "4i", 0.3466, 0, 0.5591], ["S", "4i", 0.0494, 0, 0.707], ["S", "4i", 0.3647, 0, 0.9605]]}}, "notes_on_the_results": {"notes": ["The formation energy is relative to fcc Ca, bcc V, O₂ molecules and orthorhombic S₈.", "The magnetic order is undecided, since the spins alternate along one site's chains and are parallel along the other's, and no run tried that with the parallel chains opposed to each other, which would cancel the net moment.", "In its magnetic order, a distortion strains the crystal by up to 0.4% and shifts atoms by up to 0.04 Å, which is averaged out in the structure that is given. Before that averaging, V1 has 6 S (2 at 2.34, 2 at 2.41 and 2 at 2.46 Å).", "It has no gap, as the valence and conduction bands overlap, by at least 0.53 eV."]}, "run_times": {"relaxation_and_ground_state": ["r²SCAN single point, 25 runs: from 10 s (10 atoms, 288 k-points, light settings) to 6.3 min (20 atoms, 120 k-points, spin-polarised, light settings) on 4 vCPUs, summing to 53 min.", "r²SCAN single point, 8 runs (spin-polarised): from 15 s (20 atoms, 162 k-points, light settings) to 5.1 min (20 atoms, 384 k-points) on 16 vCPUs, summing to 13 min.", "r²SCAN single point, 4 runs (spin-polarised, light settings): from 4 s (20 atoms, 162 k-points) to 5 s (40 atoms, 96 k-points) on one H100 GPU, summing to 18 s.", "r²SCAN relaxation, 2 runs (spin-polarised, 6 steps): 5 s (10 atoms, 288 k-points) and 5 s (20 atoms, 140 k-points) on one H100 GPU.", "r²SCAN relaxation, 5 runs (spin-polarised): from 35 s (20 atoms, 140 k-points, 5 steps) to 5.0 min (20 atoms, 140 k-points, 11 steps) on 16 vCPUs, summing to 11 min.", "r²SCAN single point (20 atoms, 160 k-points, spin-polarised, light settings): 1.9 min on 4 vCPUs (Intel Xeon 6975P-C).", "r²SCAN single point with band energies, 5 runs (20 atoms, 384 k-points, spin-polarised): from 2.9 min (bands at 403 k-points) to 4.4 min (bands at 15 k-points) on 16 vCPUs (Intel Xeon), summing to 18 min.", "Together these used 15 vCPU-hours and 28 s of an H100."]}}